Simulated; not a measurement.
{"formula": "Cs3Tb2YSe6", "space_group": "C2/m", "property": "refractive index and optical absorption", "method": {"name": "r²SCAN+rVV10 by independent particles, moved to HSE06's gap, without excitons, local fields, phonons or spin–orbit coupling", "program": "our DFT code", "known_error": "We have no test with 4f electrons held in the core, and in our tests on 54 other crystals with direct gaps over 1.2 eV, it missed the refractive index measured below the gap by 3% on average."}, "notes": ["The 4f electrons of Tb are held in the core, so every transition from or to them is missing, and the real crystal can absorb light below these onsets.", "The onsets share the error of HSE06's gap. In our tests on six semiconductors with 4f electrons in the core, HSE06's gap was narrower than the measured one, mostly an edge of absorption, by 0.35 eV on average and by up to 0.6.", "Coordinates of k are in the reciprocal axes of the conventional cell.", "The remaining notes are on the crystal's structure and ground state.", "Tb is calculated as trivalent, with its 4f electrons held in the core, so their moment and levels are left out. Its PAW file is pslibrary's, regenerated with an added f projector that was set by agreement with VASP.", "The gap in r²SCAN+rVV10 is usually too narrow, but the 4f levels that are left out, above all Pr's and Tb's, can really lie inside a wide gap, and make the real one narrower still."], "structure": {"cell": {"a": 7.307, "b": 12.661, "c": 8.663, "beta": 106.32}, "sites": [["Cs", "2a", 0, 0, 0], ["Cs", "4g", 0, 0.3331, 0], ["Tb", "4h", 0, 0.1666, 0.5], ["Y", "2d", 0, 0.5, 0.5], ["Se", "4i", 0.2295, 0, 0.6874], ["Se", "8j", 0.2288, 0.3336, 0.6873]], "relaxed_in": "r²SCAN+rVV10", "starting_structure": "a calculated one from the Alexandria database"}, "values": {"refractive_index_at_long_wavelengths": 2.28, "electronic_permittivity": 5.2, "refractive_index_at_589_nm": 2.42, "refractive_index_at_589_nm_by_polarisation": {"perpendicular to the ab plane": 2.36, "along a": 2.45, "along b": 2.45}, "birefringence_at_long_wavelengths": 0.069, "birefringence_at_589_nm": 0.097, "abbe_number": 11, "onset_of_direct_absorption_at_1_per_μm_eV": 3.31, "onset_above_band_gap_eV": 0.73, "onset_of_direct_absorption_at_10_per_μm_eV": 3.4, "direct_absorption_at_589_nm_per_μm": 0, "efficiency_of_an_ideal_solar_cell_0.5_μm_thick_by_direct_absorption_percent": 1.7}, "ground_state": {"method": "r²SCAN+rVV10", "program": "our DFT code", "energy_above_hull_meV_per_atom": 2, "magnetic_order_without_4f_moments": "none"}, "notes_on_the_results": {"notes": ["Every transition is moved up by 0.52 eV, which makes the least direct gap 3.04 eV, as in HSE06. The band gap in HSE06 is 2.58 eV, and without phonons nothing is absorbed between the two.", "The transition across r²SCAN+rVV10's least direct gap, at a point near k = (0.51, 0.3, −0.45), is forbidden or nearly so: its Kane energy 2|p|²/m is under 0.01 eV. The first transition at that point whose mean Kane energy is 1 eV or more lies 0.36 eV higher.", "The polarisations' onsets lie close together: their spread, from where one reaches 1 per μm to where all do, is 0.02 eV.", "Up to 10 eV, the mean ε₂, smoothed by 0.1 eV, has peaks of 7.1 at 4.1 eV and 8.9 at 7.1 eV.", "Sunlight (AM1.5G) offers 5.3 mA/cm² above the band gap of 2.58 eV, of which a film 500 nm thick on a mirror, with no reflection at its front, absorbs 0.8 by direct transitions. With only the radiative loss of a perfect absorber with that gap, a film's efficiency would be 1.7%. With so indirect a gap a real film also absorbs with a phonon's help, as silicon does, and could be far more efficient."]}, "run_times": {"this_property": ["Our DFT code, HSE06 single point with band energies (12 atoms, 30 k-points, bands at 5 k-points): 4.0 min on 16 vCPUs (Intel Xeon).", "Our DFT code, r²SCAN+rVV10 single point with independent-particle optics (12 atoms, 48 k-points, 160 bands, k·p interpolation between the k-points): 2.2 min on 4 vCPUs (Intel Xeon).", "Our DFT code, r²SCAN+rVV10 single point with independent-particle optics (12 atoms, 48 k-points, 1 k-point for the optics, 43 empty bands): 45 s on 4 vCPUs (Intel Xeon).", "Together these used 77 vCPU-minutes."]}}